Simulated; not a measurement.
{"material": "amorphous Zr₆₁Sr₃₉ oxynitride with 48% N", "family": "amorphous high-κ oxides", "design": {"base": "Zr", "second": "Sr", "second_percent": 39, "third": null, "third_percent": 0, "fourth": null, "fourth_percent": 0, "nitrogen": 48}, "nominal_atomic_percent": {"N": 27.12, "O": 29.38, "Sr": 16.97, "Zr": 26.54}, "method": "One cell of this glass, which learned potentials quenched from the melt and DFT then relaxed. One cell's values scatter about the glass's. Springs kept the hot anions from pairing. So fast a quench leaves more disorder than a real glass has, and the composition may really crystallise or unmix. VASP then calculated the cells in r²SCAN+rVV10 at one k-point, without spin. A cell counts as relaxed if no force is over 0.15 eV/Å. A learned potential proposes how the ions follow a strain or a field, and directions in which it slides are pinned. That can leave one cell's modulus a fifth too high. The moduli are Voigt's averages, an upper bound. Neighbours are counted within 1.32 times the cation's usual distance to its three nearest anions, and their means are over the cations. The mean bond length averages each kind of bond's median. The formation energy is from the elements' crystals and molecules, whose runs had their own cutoff and k-meshes, with no correction. The electrons' responses are plain r²SCAN's. The spectrum is of independent electrons on a finer mesh, with the empty bands raised by HSE06's shift. Tauc's line is fitted where α is 30,000 to 200,000 per cm, and no gap is given where it ends well below the cells' lowest transitions. The index is at 633 nm, from ε∞ in a finite field, with that spectrum's dispersion.", "check_against_measurements": {"summary": "Against measurements on dense films and bulk glasses of oxides and oxynitrides, this method's mean error, and its root-mean-square error in a change, were: density 1% low and 5% (45 cases); Young's modulus 18% low and 21% (29 cases); index 1% high and 3% (34 cases); dielectric constant κ 3% low and 37% (76 cases); Tauc gap 13% low and 23% (31 cases, and 1 with no value). Over amorphous materials of all sorts, they were 1% high and 2% for 50 bond lengths, and 1% high and 13% for 53 coordination numbers. No formation energy or thermal conductivity was compared.", "properties": {"density": {"bar": "met", "least_change_taken_as_resolved": "12%"}, "Young's modulus": {"bar": "missed, with an error in a change of 21% (23% among films), against a bar of 11% and 64% for predicting no change", "least_change_taken_as_resolved": "26%"}, "refractive index": {"bar": "missed, with an error in a change of 4.1% among films, against a bar of 3.5% and 19% for predicting no change", "least_change_taken_as_resolved": "7%"}, "dielectric constant κ": {"bar": "missed, with an error in a change of 37% (45% among films), against a bar of 15% and 90% for predicting no change", "least_change_taken_as_resolved": "57%"}, "Tauc gap": {"bar": "missed, with an error in a change of 23%, against a bar of 9% and 39% for predicting no change", "least_change_taken_as_resolved": "26%"}, "mean bond length": {"bar": "missed, with an error in a change of 2.7% among films, against a bar of 2% and 22% for predicting no change", "least_change_taken_as_resolved": "4%"}, "mean coordination number": {"bar": "missed, with an error in a change of 13% (15% among films), against a bar of 10% and 69% for predicting no change", "least_change_taken_as_resolved": "17%"}}}, "known_limit": "In the comparison with measurements, five of nine films with much La or Zr had a calculated κ of 1.6 to 1.8 times the measured one, though two of LaLuO₃ had a third too little. So a rise in κ that comes from adding either may not be real.", "atoms_in_the_cell": {"N": 26, "O": 29, "Sr": 16, "Zr": 26}, "density_g_per_cm3": 4.922, "youngs_modulus_gpa": 93.352, "mean_coordination": 5.381, "mean_bond_length_angstrom": 2.302, "formation_energy_ev_per_atom": -2.523, "static_dielectric_constant": 17.054, "refractive_index": 2.297, "tauc_gap_ev": 3.196, "bulk_modulus_gpa": 89.352, "shear_modulus_gpa": 35.204, "electronic_dielectric_constant": 4.922, "hse06_gap_between_levels_at_gamma_ev": 3.17, "failures": [], "structure_from_the_learned_potential": {"cubic_cell_side_angstrom": 11.59, "positions_angstrom": {"N": [[7.381, 7.838, 9.585], [10.546, 11.412, 6.061], [9.952, 5.629, 5.271], [6.378, 10.592, 9.285], [10.373, 8.132, 11.388], [10.804, 5.234, 9.444], [4.21, 7.529, 9.929], [6.452, 8.743, 0.595], [8.755, 5.802, 0.507], [9.596, 2.58, 7.498], [11.364, 3.88, 0.198], [6.958, 1.506, 6.599], [2.68, 7.694, 3.848], [8.805, 8.661, 2.107], [7.689, 11.2, 3.548], [0.87, 3.212, 8.315], [1.031, 9.476, 9.395], [5.433, 1.768, 3.571], [4.861, 4.142, 5.228], [7.436, 4.359, 6.467], [1.585, 6.297, 10.859], [2.09, 1.824, 5.791], [8.624, 2.646, 10.326], [4.728, 10.791, 5.963], [9.17, 11.259, 8.997], [1.606, 9.485, 6.299]], "O": [[8.733, 11.37, 0.439], [5.664, 5.226, 10.91], [6.661, 3.447, 1.008], [1.72, 6.278, 7.343], [5.203, 10.354, 2.566], [11.451, 6.493, 1.973], [6.424, 6.336, 3.85], [3.17, 3.848, 0.624], [6.275, 1.842, 9.22], [6.327, 0.377, 0.354], [1.057, 0.198, 7.669], [3.522, 9.949, 11.058], [2.87, 1.141, 0.158], [1.657, 8.544, 1.181], [2.235, 11.13, 4.052], [1.787, 4.945, 3.335], [7.642, 10.4, 6.764], [7.445, 4.928, 9.106], [8.168, 3.355, 3.909], [3.865, 6.41, 1.42], [11.257, 8.552, 3.964], [11.03, 2.727, 4.931], [5.405, 6.735, 7.276], [1.053, 2.111, 2.306], [3.837, 0.803, 7.948], [9.867, 8.714, 7.491], [3.304, 4.559, 9.331], [0.315, 1.485, 10.618], [11.519, 10.562, 1.82]], "Sr": [[5.174, 4.582, 2.43], [5.066, 8.028, 2.753], [0.73, 6.218, 5.24], [2.912, 10.888, 1.637], [10.83, 10.876, 11.002], [3.352, 8.042, 7.332], [9.307, 6.313, 7.862], [11.25, 4.073, 2.755], [2.942, 2.745, 3.783], [8.729, 6.252, 3.112], [11.456, 0.547, 3.697], [3.52, 3.164, 7.38], [2.301, 0.141, 9.684], [7.846, 1.76, 2.088], [4.89, 2.243, 11.278], [9.119, 9.497, 4.871]], "Zr": [[7.647, 0.578, 10.39], [11.032, 5.963, 11.377], [8.978, 0.526, 7.036], [6.055, 5.647, 5.716], [1.454, 2.57, 0.452], [5.387, 9.264, 10.585], [2.707, 11.526, 6.21], [1.274, 5.179, 8.887], [8.366, 7.775, 0.086], [7.663, 4.375, 11.165], [10.907, 8.663, 1.8], [2.016, 6.637, 2.238], [0.296, 1.958, 6.789], [2.104, 8.408, 10.737], [3.564, 5.556, 11.069], [5.949, 6.467, 9.226], [10.721, 3.078, 9.875], [0.058, 9.962, 7.555], [7.654, 3.065, 8.195], [5.712, 0.087, 7.569], [5.737, 11.411, 4.147], [9.372, 3.788, 5.557], [6.452, 2.768, 5.046], [7.395, 10.309, 1.668], [8.154, 9.543, 8.488], [1.515, 9.256, 4.307]]}}, "structure_relaxed_by_dft": {"cubic_cell_side_angstrom": 11.579, "positions_angstrom": {"N": [[7.364, 7.847, 9.605], [10.529, 11.402, 6.04], [9.945, 5.634, 5.287], [6.389, 10.589, 9.296], [10.359, 8.141, 11.375], [10.782, 5.218, 9.434], [4.189, 7.506, 9.929], [6.434, 8.75, 0.613], [8.762, 5.802, 0.513], [9.584, 2.572, 7.514], [11.35, 3.876, 0.186], [6.931, 1.51, 6.559], [2.678, 7.686, 3.849], [8.79, 8.636, 2.13], [7.691, 11.187, 3.552], [0.866, 3.2, 8.295], [1.057, 9.457, 9.368], [5.421, 1.767, 3.555], [4.822, 4.142, 5.196], [7.411, 4.357, 6.451], [1.583, 6.29, 10.847], [2.087, 1.829, 5.782], [8.595, 2.625, 10.328], [4.715, 10.782, 5.955], [9.179, 11.25, 8.987], [1.615, 9.482, 6.29]], "O": [[8.745, 11.333, 0.435], [5.652, 5.197, 10.889], [6.653, 3.456, 1.018], [1.747, 6.235, 7.33], [5.187, 10.354, 2.584], [11.44, 6.497, 1.965], [6.417, 6.358, 3.85], [3.175, 3.841, 0.666], [6.264, 1.808, 9.182], [6.347, 0.416, 0.384], [1.037, 0.198, 7.662], [3.533, 9.944, 11.048], [2.876, 1.15, 0.151], [1.669, 8.542, 1.18], [2.237, 11.138, 4.041], [1.778, 4.94, 3.332], [7.619, 10.397, 6.762], [7.449, 4.926, 9.094], [8.168, 3.389, 3.884], [3.865, 6.401, 1.417], [11.251, 8.544, 3.975], [10.999, 2.717, 4.911], [5.399, 6.732, 7.281], [1.04, 2.117, 2.29], [3.827, 0.789, 7.925], [9.853, 8.705, 7.467], [3.27, 4.492, 9.359], [0.318, 1.484, 10.602], [11.517, 10.539, 1.838]], "Sr": [[5.169, 4.586, 2.432], [5.062, 8.024, 2.733], [0.734, 6.235, 5.231], [2.932, 10.903, 1.634], [10.844, 10.863, 10.993], [3.334, 8.03, 7.352], [9.296, 6.311, 7.842], [11.235, 4.071, 2.75], [2.943, 2.741, 3.763], [8.7, 6.219, 3.126], [11.458, 0.55, 3.683], [3.507, 3.165, 7.364], [2.306, 0.149, 9.668], [7.849, 1.767, 2.076], [4.897, 2.255, 11.259], [9.107, 9.483, 4.863]], "Zr": [[7.646, 0.568, 10.393], [11.016, 5.959, 11.356], [8.975, 0.523, 7.021], [6.016, 5.65, 5.705], [1.456, 2.581, 0.439], [5.39, 9.239, 10.573], [2.716, 11.51, 6.201], [1.272, 5.153, 8.879], [8.364, 7.772, 0.102], [7.653, 4.373, 11.155], [10.885, 8.64, 1.812], [2.019, 6.629, 2.235], [0.299, 1.946, 6.773], [2.123, 8.4, 10.734], [3.557, 5.535, 11.068], [5.946, 6.461, 9.229], [10.701, 3.064, 9.86], [0.063, 9.943, 7.549], [7.635, 3.053, 8.183], [5.718, 0.087, 7.567], [5.738, 11.409, 4.155], [9.364, 3.797, 5.552], [6.44, 2.785, 5.016], [7.397, 10.307, 1.679], [8.157, 9.532, 8.482], [1.519, 9.259, 4.29]]}}, "run_times": ["melt and quench on the learned potential PET-MAD-S 1.6 (with VASP's single points, to correct its pressure), 6 runs (97 to 103 atoms): 8,177 to 8,749 s each on 4 vCPUs (AMD EPYC).", "r²SCAN+rVV10 relaxation in VASP, 6 runs (97 to 103 atoms): 322 to 1,553 s each on 16 vCPUs (AMD EPYC, Intel Xeon).", "r²SCAN response to a field in VASP, 4 runs (97 to 103 atoms): 2,065 to 3,685 s each on 16 vCPUs (AMD EPYC, Intel Xeon).", "r²SCAN+rVV10 force constants in VASP, 4 runs (97 to 103 atoms): 1,009 to 1,291 s each on 16 vCPUs (AMD EPYC).", "r²SCAN+rVV10 elastic constants in VASP, 6 runs (97 to 103 atoms): 1,151 to 2,436 s each on 16 vCPUs (AMD EPYC).", "HSE06 levels in VASP, 4 runs (97 to 103 atoms): 272 to 480 s each on 16 vCPUs (AMD EPYC, Intel Xeon).", "r²SCAN optical spectrum in VASP, 4 runs (97 to 103 atoms): 1,164 to 2,558 s each on 16 vCPUs (AMD EPYC)."]}